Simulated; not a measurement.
{"formula": "In(TeO3)Br", "space_group": "P2_1/c", "property": "electronic permittivity and Born charges", "method": {"name": "HSE06 perturbation theory, with the ions held, on the structure from r²SCAN+rVV10", "program": "dft", "known_error": "In our tests of HSE06 on 19 crystals without moments, the electronic permittivity was typically 2% from the measured one, and at worst 35% too low."}, "notes": ["The indices and the reflectance, at normal incidence, hold well below the gap and above the vibrations, and the polarisability is by Clausius and Mossotti's relation. A single permittivity is a mean over directions, and the single index and the reflectance follow from the mean electronic permittivity. The principal indices are listed lowest first, and the birefringence is their spread.", "Tensors have x along a and y in the plane of a and b, and a Born tensor is that of the atom at its site's listed position, with a row for each direction of the field. An element's sites are numbered in the structure's order.", "The structure's stability wasn't tested in HSE06.", "The values leave out spin–orbit coupling.", "The remaining notes are on the crystal's structure and ground state.", "The gap in r²SCAN+rVV10 is typically 20 to 30% too narrow, by our tests."], "caution": "Some of these results are doubtful; see the notes after them.", "structure": {"cell": {"a": 8.557, "b": 6.874, "c": 7.219, "beta": 103.05}, "sites": [["In", "4e", 0.1714, 0.2496, 0.2963], ["Te", "4e", 0.196, 0.7281, 0.5526], ["Br", "4e", 0.414, 0.2081, 0.6127], ["O", "4e", 0.0298, 0.2141, 0.5083], ["O", "4e", 0.1733, 0.5552, 0.7498], ["O", "4e", 0.176, 0.5544, 0.3444]], "relaxed_in": "r²SCAN+rVV10", "starting_structure": "a calculated one from the Materials Project"}, "values": {"electronic_permittivity": 4.19, "refractive_index": 2.05, "principal_refractive_indices": [1.958, 2.005, 2.173], "birefringence": 0.215, "reflectance_below_the_gap": 0.118, "electronic_polarisability_Å3_per_formula_unit": 12.7, "electronic_permittivity_tensor": [[4.04, 0, -0.13], [0, 3.83, 0], [-0.13, 0, 4.7]], "born_charges_e": [{"site": "In", "mean": 3.71, "tensor": [[3.47, -0.15, -0.09], [-0.08, 3.83, 0.38], [-0.07, 0.48, 3.84]]}, {"site": "Te", "mean": 4.11, "tensor": [[3.36, -0.35, -0.48], [-0.1, 3.38, -0.04], [-0.5, -0.1, 5.59]]}, {"site": "Br", "mean": -1.26, "tensor": [[-1.51, 0.02, -0.04], [0.11, -0.68, 0.04], [-0.02, 0.02, -1.58]]}, {"site": "O1", "mean": -2.07, "tensor": [[-3.0, 0.1, -0.25], [0.53, -1.22, 0.12], [-0.28, 0.02, -1.98]]}, {"site": "O2", "mean": -2.26, "tensor": [[-1.17, 0.06, 0.15], [-0.24, -2.65, 0.35], [0.58, 0.76, -2.97]]}, {"site": "O3", "mean": -2.24, "tensor": [[-1.16, 0.39, 0.71], [-0.05, -2.65, -0.42], [0.29, -0.68, -2.9]]}]}, "ground_state": {"method": "r²SCAN+rVV10", "program": "dft", "energy_above_hull_meV_per_atom": 0, "magnetic_order": "none"}, "notes_on_the_results": {"notes": ["Those differ slightly, which adds to the error of any difference between the runs, and can by itself fail a check.", "The field's k-mesh was a little too coarse. So HSE06's response is corrected by two thirds of the change that r²SCAN shows from that mesh to a converged one, since HSE06's electronic permittivity changed by about that share in our tests. Uncorrected, the mean electronic permittivity is 4.12.", "Light that passes straight through the layers has indices of 1.958 and 2.173, which differ by 0.215."]}, "run_times": {"this_property": ["HSE06 single point (24 atoms, 8 k-points): 19 s on 16 vCPUs (AMD EPYC).", "HSE06 DFPT permittivity and Born charges with their ground state (24 atoms, 8 k-points): 12 min on 16 vCPUs (AMD EPYC).", "r²SCAN DFPT permittivity and Born charges with their ground state (24 atoms, 8 k-points): 67 s on 16 vCPUs (AMD EPYC).", "r²SCAN DFPT permittivity and Born charges with their ground state (24 atoms, 24 k-points, further k-points of its own for the field's response): 32 s on 16 vCPUs (AMD EPYC).", "Together these used 3.7 vCPU-hours."]}}